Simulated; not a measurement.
{"formula": "Mg8PdSn2", "space_group": "Immm", "property": "optical response and colour of a metal", "method": {"name": "r²SCAN", "program": "dft", "known_error": "In our tests on 21 metals, its reflectance near 633 nm missed the measured one by 4 percentage points in the median, but by 19 to 28 in copper, TiN and AuAl₂, and in an earlier test by 38 in VN."}, "notes": ["The spectrum is that of independent particles, without local fields or spin–orbit coupling. The free electrons' damping isn't calculated, but taken as 0.1 eV. The transitions between bands are smeared by 0.1 eV, and their lifetimes, which would smooth peaks and dips, are left out.", "A reflectance is a flat surface's at normal incidence, and the colour is that of its mirror reflection in daylight. They and ε are means over polarisations. The film is free-standing and has that mean ε, and the sunlight is AM1.5G. The sphere is far smaller than the wavelength, and a value for a range is a mean over photon energy.", "The lowest plasmon is taken as the first energy at which ε₁ rises through zero with an ε₂ under 2, or under 5 if that zero is sharp. The strongest peak of energy loss can lie far higher. Over 8 eV ε₁ often grazes zero, so the plasmon can be many eV wide, and another zero could have counted. Its energy hasn't been tested against measurement."], "structure": {"cell": {"a": 4.881, "b": 6.751, "c": 14.408}, "sites": [["Mg", "4g", 0, 0.2299, 0], ["Mg", "4i", 0, 0, 0.18], ["Mg", "8l", 0, 0.2441, 0.3651], ["Pd", "2b", 0, 0.5, 0.5], ["Sn", "4j", 0.5, 0, 0.3209]], "relaxed_in": "r²SCAN", "starting_structure": "a calculated one from the Alexandria database"}, "values": {"unscreened_plasma_energy_of_free_electrons_eV": 4.38, "least_unscreened_plasma_energy_over_polarisations_eV": 3.64, "polarisation_of_plasmon_and_onset": "along a", "lowest_plasmon_eV": 12.11, "interband_onset_eV": null, "reflectance_percent": {"450 nm": 73, "550 nm": 72, "633 nm": 69, "650 nm": 69}, "permittivity_at_633_nm": {"ε1": -12, "ε2": 40}, "interband_ε2": {"0.5 eV": 32, "0.75 eV": 35, "1 eV": 32, "1.25 eV": 30, "1.5 eV": 46, "2 eV": 38, "3 eV": 13, "5 eV": 2.8}, "plasmonic_quality_−ε1/ε2_at_633_nm": 0.29, "colour_CIELAB": {"L*": 88, "a*": -1, "b*": -1, "C*": 2}, "sunlight_absorbed_by_an_opaque_piece_percent": 33, "daylight_through_a_10_nm_film_percent": 11, "width_of_hyperbolic_range_eV": 0.0, "absorption_of_a_small_sphere_in_water_um2_per_um3": {"400 to 700 nm": 9.1, "700 to 1350 nm": 3.4}, "mean_interband_ε2_from_800_to_2500_nm": 34}, "ground_state": {"method": "r²SCAN", "program": "dft", "energy_above_hull_meV_per_atom": 70, "magnetic_order": "none"}, "notes_on_the_results": {"notes": ["The free electrons' plasma energy is 4.38 eV (5.2 along a, 4.1 along b and 3.6 along c). The plasmon is given for light polarised along a, where the crystal conducts best. That polarisation's ε₁ first rises through zero at 1.26 eV, but with an ε₂ of 26 that is too damped to count as a plasmon. The lowest zero that is sharp, or has little loss, is the plasmon at 12.11 eV.", "Up to 8 eV, the mean ε₂ of the transitions between bands has a local peak of 47 at 1.6 eV. For light polarised along a, the ε₂ of the transitions between bands is already over 1 at 0.3 eV, the lowest energy that is looked at, so no onset is given. A clear window, in which it stays under 1 just above the plasmon, is looked for only where the plasmon lies under 5 eV.", "At 633 nm, depending on the polarisation, it reflects 66% along a, 73% along b and 69% along c, a contrast of 6 points by the unrounded values.", "The absorption of a small sphere of it in water has no strong, clear peak between 0.5 and 5 eV, but rises to 124 μm² per μm³ by 5 eV. The sphere's plasmon needs ε₁ near −3.5 and a small ε₂.", "From 0.62 eV to 1.26 eV, ε₁ is negative for one polarisation and positive for another, and that is the widest of several such stretches. But to count as hyperbolic it has to be larger in size than ε₂ in both, and no such range is 0.05 eV wide. Within that stretch it comes nearest at 1.06 eV, where ε is −11 + 26i along a, 13 + 32i along b and 7.8 + 37i along c.", "The remaining notes are on the crystal's structure and ground state.", "The crystal's relaxation began in space group C2/m with 11 atoms in the primitive cell, and ended within 0.03 Å of the higher symmetry of space group Immm."]}, "run_times": {"this_property": ["r²SCAN single point with independent-particle optics (11 atoms, 243 k-points, 137 bands, k·p interpolation between the k-points): 43 s on 16 vCPUs (AMD EPYC)."]}}